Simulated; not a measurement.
{"formula": "Fr2Zn3I8", "space_group": "Cm", "property": "electric field gradients and quadrupole couplings", "method": {"name": "r²SCAN+rVV10", "program": "dft", "known_error": "In our tests on 74 crystals, 83 quadrupole couplings of various elements lay typically 10% from the measured ones, and within 25% four times in five, though small ones can be far off."}, "notes": ["The gradients are for atoms at rest. Vzz is the tensor's principal value of largest size. A coupling is the size of eQVzz/h, for the isotope's tabulated quadrupole moment Q (Stone, IAEA, INDC(NDS)-0833, 2021). A site's number counts its element's sites in the structure's order.", "Spin–orbit coupling is left out, which can move the gradients at and beside I. In our tests it moved some heavy elements' by next to nothing, and Bi's in Bi₂Se₃ by over half.", "We haven't compared a gradient at Fr with measurement, so the known error doesn't cover it.", "The remaining notes are on the crystal's structure and ground state.", "Nearly all the compounds of Fr from which the hull is built are copies of like elements' compounds, so a missing competing phase is likelier than usual.", "The gap of a halide in r²SCAN+rVV10 is typically 25 to 35% too narrow, by our tests.", "With spin–orbit coupling a gap in r²SCAN+rVV10 is usually too narrow, so it needn't be nearer the real one than the gap without."], "caution": "Some of these results are doubtful; see the notes after them.", "values": {"sites": {"Fr": {"Vzz_1e21_V_per_m2": -7.2, "asymmetry": 0.47}, "Zn1": {"Vzz_1e21_V_per_m2": -3.9, "asymmetry": 0.53, "isotope": "67Zn", "quadrupole_coupling_size_MHz": 11.5, "highest_NQR_line_MHz": 3.29}, "Zn2": {"Vzz_1e21_V_per_m2": -3.32, "asymmetry": 0.37, "isotope": "67Zn", "quadrupole_coupling_size_MHz": 9.79, "highest_NQR_line_MHz": 2.86}, "I1": {"Vzz_1e21_V_per_m2": 36.8, "asymmetry": 0.42, "Vzz_axis": "towards a neighbouring Zn", "isotope": "127I", "quadrupole_coupling_size_MHz": 612, "highest_NQR_line_MHz": 178}, "I2": {"Vzz_1e21_V_per_m2": 33.9, "asymmetry": 0.34, "Vzz_axis": "towards a neighbouring Zn", "isotope": "127I", "quadrupole_coupling_size_MHz": 563, "highest_NQR_line_MHz": 165}, "I3": {"Vzz_1e21_V_per_m2": -30.8, "asymmetry": 0.91, "Vzz_axis": "at 90° to its shortest bond (to Zn)", "isotope": "127I", "quadrupole_coupling_size_MHz": 513, "highest_NQR_line_MHz": 138}, "I4": {"Vzz_1e21_V_per_m2": -32.2, "asymmetry": 0.72, "Vzz_axis": "at 90° to its shortest bond (to Zn)", "isotope": "127I", "quadrupole_coupling_size_MHz": 535, "highest_NQR_line_MHz": 148}, "I5": {"Vzz_1e21_V_per_m2": 42.0, "asymmetry": 0.04, "Vzz_axis": "towards a neighbouring Zn", "isotope": "127I", "quadrupole_coupling_size_MHz": 699, "highest_NQR_line_MHz": 210}}}, "structure": {"cell": {"a": 7.139, "b": 21.296, "c": 7.296, "beta": 107.18}, "sites": [["Fr", "4b", 0, 0.1111, 0], ["Zn", "2a", 0.3695, 0, 0.6409], ["Zn", "4b", 0.383, 0.197, 0.6413], ["I", "2a", 0.5214, 0, 1.0039], ["I", "2a", 0.9949, 0, 0.5175], ["I", "4b", 0.4981, 0.099, 0.4836], ["I", "4b", 0.4965, 0.3004, 0.4984], ["I", "4b", 0.5028, 0.1987, 1.0038]], "relaxed_in": "r²SCAN+rVV10", "starting_structure": "a guess, made by putting other elements into another crystal's structure, with its cell estimated from like compounds, by learned potentials and a fit to DFT's volumes"}, "ground_state": {"method": "r²SCAN+rVV10", "program": "dft", "energy_above_hull_meV_per_atom": 1, "magnetic_order": "none"}, "notes_on_the_results": {"notes": ["By Löwdin's projections, I1's p orbital along the axis of Vzz holds 1.72 electrons, and the two across it 1.94 each on average; I2's p orbital along the axis of Vzz holds 1.73 electrons, and the two across it 1.94 each on average; I5's p orbital along the axis of Vzz holds 1.71 electrons, and the two across it 1.94 each on average. These counts move charge from anions to cations, so they compare only between sites with like neighbours, and to about 0.03 electron. In our tests such counts followed large changes of a gradient, but not always those of about 10%.", "Where the asymmetry is near 1, Vzz's sign and axis say little.", "The remaining notes are on the crystal's structure and ground state.", "The crystal's relaxation moved far from the starting structure."]}, "run_times": {"this_property": ["r²SCAN+rVV10 single point with electric field gradients (13 atoms, 80 k-points): 1.7 min on 16 vCPUs (Intel Xeon).", "r²SCAN+rVV10 single point (13 atoms, 80 k-points): 79 s on 16 vCPUs (Intel Xeon).", "Together these used 49 vCPU-minutes."]}}